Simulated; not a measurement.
{"formula": "Sc4PtCu3", "space_group": "P4/mmm", "property": "optical response and colour of a metal", "method": {"name": "r²SCAN", "program": "dft", "known_error": "In our tests on 21 metals, its reflectance near 633 nm missed the measured one by 4 percentage points in the median, but by 19 to 28 in copper, TiN and AuAl₂, and in an earlier test by 38 in VN."}, "notes": ["The spectrum is that of independent particles, without local fields or spin–orbit coupling. The free electrons' damping isn't calculated, but taken as 0.1 eV. The transitions between bands are smeared by 0.1 eV, and their lifetimes, which would smooth peaks and dips, are left out.", "A reflectance is a flat surface's at normal incidence, and the colour is that of its mirror reflection in daylight. They and ε are means over polarisations. The film is free-standing and has that mean ε, and the sunlight is AM1.5G. The sphere is far smaller than the wavelength, and a value for a range is a mean over photon energy. The dip is the lowest clear local minimum from 390 to 750 nm, and its place is only rough.", "r²SCAN puts the filled d bands of Cu too high, so any transitions from them begin too low, in a true metal by some tenths of an eV.", "The lowest plasmon is taken as the first energy at which ε₁ rises through zero with an ε₂ under 2, or under 5 if that zero is sharp. The strongest peak of energy loss can lie far higher. Over 8 eV ε₁ often grazes zero, so the plasmon can be many eV wide, and another zero could have counted. Its energy hasn't been tested against measurement."], "structure": {"cell": {"a": 4.596, "c": 6.487}, "sites": [["Sc", "4i", 0, 0.5, 0.2511], ["Pt", "1a", 0, 0, 0], ["Cu", "1b", 0, 0, 0.5], ["Cu", "1c", 0.5, 0.5, 0], ["Cu", "1d", 0.5, 0.5, 0.5]], "relaxed_in": "r²SCAN", "starting_structure": "a calculated one from the Alexandria database"}, "values": {"unscreened_plasma_energy_of_free_electrons_eV": 4.89, "least_unscreened_plasma_energy_over_polarisations_eV": 4.79, "polarisation_of_plasmon_and_onset": "none, as they are those of the mean ε", "lowest_plasmon_eV": 12.91, "interband_onset_eV": null, "reflectance_percent": {"450 nm": 26, "550 nm": 38, "633 nm": 51, "650 nm": 53}, "permittivity_at_633_nm": {"ε1": -3.8, "ε2": 7.4}, "dip_in_reflectance": {"wavelength_nm": 440, "reflectance_percent": 26}, "interband_ε2": {"0.5 eV": 74, "0.75 eV": 24, "1 eV": 12, "1.25 eV": 9.3, "1.5 eV": 7.6, "2 eV": 6.9, "3 eV": 5.9, "5 eV": 10}, "plasmonic_quality_−ε1/ε2_at_633_nm": 0.51, "colour_CIELAB": {"L*": 69, "a*": 7, "b*": 17, "C*": 18}, "sunlight_absorbed_by_an_opaque_piece_percent": 40, "daylight_through_a_10_nm_film_percent": 53, "width_of_hyperbolic_range_eV": 0.0, "absorption_of_a_small_sphere_in_water_um2_per_um3": {"400 to 700 nm": 28, "700 to 1350 nm": 8.3}, "mean_interband_ε2_from_800_to_2500_nm": 20}, "ground_state": {"method": "r²SCAN", "program": "dft", "energy_above_hull_meV_per_atom": 7, "magnetic_order": "none"}, "notes_on_the_results": {"notes": ["The free electrons' plasma energy is 4.89 eV (4.9 across c and 4.8 along c). The mean ε₁ first rises through zero at 2.40 eV, but with an ε₂ of 6.1 that is too damped to count as a plasmon. The lowest zero that is sharp, or has little loss, is the plasmon at 12.91 eV.", "Up to 8 eV, the mean ε₂ of the transitions between bands has a local peak of 11 at 5.4 eV. It is already over 1 at 0.3 eV, the lowest energy that is looked at, so no onset is given. A clear window, in which it stays under 1 just above the plasmon, is looked for only where the plasmon lies under 5 eV.", "Between 0.5 and 5 eV, a small sphere of it in water absorbs with its most prominent peak at 2.16 eV, where its cross-section for each volume is 35 μm² per μm³ and ε is −2.1 + 6.3i for the polarisation that absorbs most. By 5 eV that cross-section has risen further, to 42. The sphere's plasmon needs ε₁ near −3.5 and a small ε₂.", "From 5.36 eV to 5.41 eV, ε₁ is negative for one polarisation and positive for another. But to count as hyperbolic it has to be larger in size than ε₂ in both, and no such range is 0.05 eV wide. Within that stretch it comes nearest at 5.39 eV, where ε is −0.37 + 11i across c and 0.26 + 11i along c.", "The remaining notes are on the crystal's structure and ground state.", "The crystal lies 7 meV per atom above another structure of this formula, one built by analogy with a form of Sc₄Ni₃Pt, in space group R-3m."]}, "run_times": {"this_property": ["r²SCAN single point with independent-particle optics (8 atoms, 490 k-points, 245-point k-mesh for the optics, 127 bands, k·p interpolation between the k-points): 64 s on 4 vCPUs (AMD EPYC)."]}}